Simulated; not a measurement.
{"formula": "Tl2PbCu(NO2)6", "space_group": "Fmmm", "property": "surface energy and band edges", "of": {"face": "(0 0 1)", "terminations": ["N, with 2 O at 0.22 Å beneath it as cut", "2 O, with PbCuN4O4 at 1.07 Å beneath it as cut"]}, "method": {"name": "r²SCAN on a slab, with HSE06 for the band edges that are marked so", "program": "dft", "known_error": "We haven't tested such a face's values against measurement."}, "notes": ["The slab was started in the crystal's magnetic order, and no other was tried at the face.", "The moments are sizes, for each element's outermost atoms, however deep those lie. Each is within a sphere whose radius is about 0.4 of its atom's shortest bond, so a change in that bond at the face changes the value by that alone.", "The cut breaks 14.5 Tl–O (3.14 to 3.18 Å), 3.6 Pb–O (2.76 Å) and 1.8 Cu–N (2.33 Å) bonds per nm², for the two new faces together.", "The slab's two sides differ, so its energy and stress are their means, and any pair of numbers is in the order of the terminations.", "The slab's atoms weren't shaken in DFT, so any distortion that orders the orbitals at the face may have been missed. In our tests with a U on six faces whose ions have a choice of orbitals, shaking lowered two surface energies, by 12 and 23%.", "The slab is bare and stoichiometric. A learned potential (PET-OMat) chose its cut and starting positions, from which r²SCAN relaxed it, with its middle held. A reconstruction may have been missed.", "The remaining notes are on the crystal's structure and ground state.", "r²SCAN can choose the wrong magnetic order, or give one to a crystal that really has none."], "caution": "Some of these results are doubtful; see the notes after them.", "values": {"mean_surface_energy_J_per_m2": null, "ionisation_energy_eV": null, "electron_affinity_eV": null, "mean_tensile_surface_stress_averaged_over_directions_N_per_m": 0.3, "outer_atoms_move_out_from_slab_middle_A": [{"N": 0.03}, {"O": -0.01}], "moment_within_spheres_of_topmost_atoms_μB": [{"Cu": 0.55}, {"Cu": 0.51}], "their_moment_within_spheres_in_the_crystal_μB": [{"Cu": 0.54}, {"Cu": 0.54}]}, "structure": {"cell": {"a": 10.504, "b": 10.538, "c": 11.065}, "sites": [["Tl", "8f", 0.25, 0.25, 0.25], ["Pb", "4a", 0, 0, 0], ["Cu", "4b", 0, 0, 0.5], ["N", "8g", 0.3063, 0, 0], ["N", "8h", 0, 0.3061, 0], ["N", "8i", 0, 0, 0.2898], ["O", "16m", 0, 0.1009, 0.2302], ["O", "16n", 0.2457, 0, 0.0964], ["O", "16o", 0.1015, 0.2457, 0]], "relaxed_in": "r²SCAN", "starting_structure": "a measured one from the Crystallography Open Database", "slab": {"atoms": 66, "thickness_A": 16.6, "surface_cell": {"a": 7.44, "b": 7.44, "gamma": 90.2}}}, "ground_state": {"method": "r²SCAN", "program": "dft", "energy_above_hull_meV_per_atom": 130, "magnetic_order": "ferromagnetic", "kind_of_order_is_decided_in_this_method": false}, "notes_on_the_results": {"notes": ["Relaxed in a learned potential, the crystal would itself distort in this face's cell. That may have lowered the surface energy by up to 0.05 J/m², so it isn't given as a value. The slab's free planes may have distorted too, so its other values are less sure.", "Once relaxed, the slab seems to have an electric field inside, which tilts its levels from one face to the other. So its levels are unreliable, and aren't given as values.", "The values leave out spin–orbit coupling, which takes the crystal's gap from 0.43 to 0.41 eV, and can move both band edges.", "The remaining notes are on the crystal's structure and ground state.", "The crystal's relaxation began in space group Fm-3 with 22 atoms in the primitive cell, and didn't keep that symmetry.", "The magnetic order is undecided, since the lowest states are too close to rank with confidence. The spins lie 7.4 Å or more apart and hardly couple, so they would be paramagnetic at all but the lowest temperatures.", "Without a U, the gap in r²SCAN of a compound with moments on an open d shell can be several times too narrow."]}, "run_times": {"this_property": ["The learned potential PET-OMat, first guess at the structure, which DFT may not use (22 atoms): 11 s on 4 vCPUs (AMD EPYC).", "The learned potential PET-OMat, screening and relaxations of candidate slabs, 4 runs: from 6.3 min (at most 200 atoms, 2 faces) to 14 min (at most 96 atoms, 10 faces) on 16 vCPUs, summing to 38 min.", "r²SCAN single point, 19 runs (spin-polarised): from 14 s (22 atoms, 112 k-points) to 8.7 min (132 atoms, 40 k-points, cell with vacuum) on 16 vCPUs (AMD EPYC), summing to 42 min.", "r²SCAN relaxation in a fixed cell, 10 runs (spin-polarised, cell with vacuum): from 54 s (44 atoms, 9 k-points, 8 steps) to 6.9 min (66 atoms, 25 k-points, 8 steps) on 16 vCPUs (AMD EPYC), summing to 28 min.", "r²SCAN single point with band energies, 4 runs (spin-polarised): from 10 s (22 atoms, 4×4×4 k-mesh, bands at 1 k-point) to 7.8 min (66 atoms, 64 k-points, bands at 20 k-points, cell with vacuum) on 16 vCPUs (AMD EPYC), summing to 11 min.", "r²SCAN single point with band energies (22 atoms, 3×3×3 k-mesh, bands at 1 k-point, spin-polarised): 16 s on 4 vCPUs (AMD EPYC).", "HSE06 single point with band energies (22 atoms, 3×3×3 k-mesh, bands at 6 k-points, spin-polarised): 80 s on 16 vCPUs (AMD EPYC).", "HSE06 single point, 3 runs (44 atoms, 9 k-points, spin-polarised, cell with vacuum): 3.3 to 3.6 min each on 16 vCPUs (AMD EPYC), summing to 10 min.", "Together these used 35 vCPU-hours.", "These runs were for 4 cuts of its faces together."]}}